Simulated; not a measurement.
{"formula": "Zn3InGaO6", "space_group": "R3m", "property": "point defect", "of": {"defect": "interstitial H"}, "method": {"name": "r²SCAN supercell at one k-point, searched from several starting structures in PBEsol, corrected for its size, and set against HSE06's band edges", "program": "VASP 6.6.1, with our DFT code for the band edges and the permittivity, and pydefect 0.10.1 for the correction", "known_error": "Hydrogen's levels were 0.07 eV from measured ones on average in eight semiconductors; formation energies were 0.5 eV off for Schottky and Frenkel pairs, nearly all in halides, and a like calculation of neutral oxygen vacancies was 0.8 eV off."}, "notes": ["Charges from +1 to −1 were calculated, in a supercell of 99 atoms whose images lie 9.9 Å apart. There, at one mean-value k-point, away from Γ, VASP relaxed twelve defect structures with PBEsol, and then, with r²SCAN, the best at each charge that the defect held. A relaxation stops, often at its first step in the second functional, once it is predicted to gain under 4 meV more in the first or 8 meV in the second, and that gain is counted. One that runs out of steps may have up to 50 meV left. The size correction (after Kumagai and Oba) uses a static permittivity of 9.6 to 11.5 by axis.", "Only its likeliest places were calculated, so a lower one may have been missed. Only the nearest neighbours are listed, so longer bonds may be left out. HSE06 often makes so wide a gap too narrow, by a few tenths of an eV or, in the widest, by over 2 eV, so levels may lie further from one edge or both than is given, and one just inside the true gap may be missed. The edges' error also passes into the formation energies of charged states, and of those with a shallow or localised carrier.", "The remaining notes are on the crystal's structure and ground state.", "The gap of an oxide of Zn, Cd, In or tetravalent Sn in r²SCAN is often half the real one."], "caution": "Some of these results are doubtful; see the notes after them.", "structure": {"cell": {"a": 3.288, "c": 41.393}, "sites": [["Zn", "3a", 0, 0, 0], ["Zn", "3a", 0, 0, 0.1243], ["Zn", "3a", 0, 0, 0.5197], ["In", "3a", 0, 0, 0.2599], ["Ga", "3a", 0, 0, 0.3955], ["O", "3a", 0, 0, 0.0624], ["O", "3a", 0, 0, 0.1719], ["O", "3a", 0, 0, 0.3481], ["O", "3a", 0, 0, 0.4431], ["O", "3a", 0, 0, 0.5671], ["O", "3a", 0, 0, 0.9528]], "relaxed_in": "r²SCAN", "starting_structure": "a calculated one from the Materials Project"}, "values": {"host_band_gap_eV": 2.8, "stable_charges": [1, 0], "transition_levels": [{"charges": "+1/0", "above_valence_band_eV": 2.77, "below_conduction_band_eV": 0.03, "kind": "shallow donor"}], "formation_energy_with_fermi_level_at_valence_band_top_eV": {"+1": -1.21, "0": 1.55}, "formation_energy_with_fermi_level_in_mid_gap_eV": 0.18, "growth_for_these_energies": {"favours_the_defect": "most", "chemical_potentials_from_elements_at_0_K_eV": {"H": -0.71}, "in_equilibrium_with": ["H₂ gas at 1000 K and 1 bar"]}}, "ground_state": {"method": "r²SCAN", "program": "our DFT code", "energy_above_hull_meV_per_atom": 14, "magnetic_order": "none"}, "notes_on_the_results": {"notes": ["Aligned by the mean electrostatic potential, HSE06's valence-band top lies 0.92 eV below r²SCAN's, and its conduction-band bottom 0.32 eV above r²SCAN's, whose gap is 1.55 eV with the supercell's settings. Unless it is said below, a deep level stays put while those edges move, so its depth changes by that edge's shift.", "The level (+1/0) is shallow: no deeper state of its electron was found by a search that began in PBEsol, and a hydrogen-like model with a calculated band mass of 0.23 free-electron masses binds it by roughly 0.03 eV.", "At a charge of +1, it has 1 O at 0.97 Å.", "With the Fermi level at the valence-band top, the formation energy is 5.47 eV at a charge of −1. By these runs that charge is never stable, and in a larger cell the defect may not keep it.", "H₂ is taken as no richer than at 1000 K and 1 bar, and all else is at 0 K. Steam and hydrogen's other gaseous compounds are counted only as solids at 0 K, so in a crystal that hydrogen reduces easily the true formation energy is higher. With the Fermi level less than 1.21 eV above the valence-band top its energy is below zero, so it would form until it had pushed the Fermi level back."]}, "run_times": {"this_property": ["Our DFT code, r²SCAN single point (11 atoms, 100 k-points): 7 s on 4 vCPUs (Intel Xeon Platinum 8488C).", "Our DFT code, HSE06 single point with band energies (11 atoms, 100 k-points, bands at 1 k-point): 48 s on 16 vCPUs (AMD EPYC).", "Our DFT code, r²SCAN single point with band energies (11 atoms, 169 k-points, bands at 4 k-points): 10 s on 4 vCPUs (AMD EPYC).", "Our DFT code, r²SCAN DFPT Γ-point phonons, permittivity and Born charges with their ground state (11 atoms, 128 k-points, further k-points of its own for the field's response): 62 s on 16 vCPUs (AMD EPYC).", "pydefect, finite-size charge corrections, 12 runs: 2 to 3 s each on 4 vCPUs, summing to 26 s.", "Its runs, timed or not, include those on the perfect crystal, and any on an element, but not those behind its hull of competing phases."]}}